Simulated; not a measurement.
{"formula": "Ba8SrIn2", "space_group": "Imm2", "property": "relaxed structure and formation energy", "method": {"name": "r²SCAN", "program": "dft", "known_error": "On alloys and other crystals with few anions or none in our tests, it missed measured formation enthalpies by 0.05 eV per atom and volumes by 1.5% on average. Its competing phases and elements may have used any of our builds. Put on one zero, their energies agreed within 0.13 meV per atom in nine of ten, but about one magnetic run in fifty ended in another state."}, "notes": ["A learned potential took the relaxation's first steps, and DFT finished it. No distortion of lower symmetry was looked for, except any that an order of spins or orbitals brings, so the crystal may be unstable against one.", "The hull is built from a list of measured and predicted phases of these elements, in the same method. Most of those were relaxed by a learned potential and then loosely by DFT, which in a few left the potential's cell as it was.", "The states at the Fermi level are averaged over about 0.1 eV.", "A label such as Ba1 counts that element's sites, in the structure's order.", "The formation energy is relative to bcc Ba, fcc Sr (ferromagnetic in r²SCAN, unlike the real metal; the moments lower that metal by about 8 meV per Sr atom) and tetragonal In.", "Our list of phases has no other structure of this formula, so none was compared."], "caution": "Some of these results are doubtful; see the notes after them.", "structure": {"cell": {"a": 6.46, "b": 20.634, "c": 8.716}, "sites": [["Ba", "2a", 0, 0, 0], ["Ba", "2b", 0, 0.5, 0.2513], ["Ba", "4d", 0, 0.1763, 0.6483], ["Ba", "4d", 0, 0.2069, 0.101], ["Ba", "4d", 0, 0.3919, 0.7877], ["Sr", "2a", 0, 0, 0.446], ["In", "4d", 0, 0.3345, 0.3942]], "relaxed_in": "r²SCAN", "before_relaxation": {"source": "a calculated one from the Alexandria database", "space_group": "Imm2", "cell": {"a": 6.394, "b": 20.054, "c": 8.917}, "sites": [["Ba", "2a", 0, 0, 0], ["Ba", "2b", 0, 0.5, 0.2369], ["Ba", "4d", 0, 0.1708, 0.6647], ["Ba", "4d", 0, 0.2064, 0.1153], ["Ba", "4d", 0, 0.3848, 0.8012], ["Sr", "2a", 0, 0, 0.4402], ["In", "4d", 0, 0.3343, 0.4092]]}}, "values": {"formation_energy_eV_per_atom": -0.178, "energy_above_hull_meV_per_atom": 84, "cohesive_energy_eV_per_atom": 2.26, "band_gap_eV": 0.0, "states_at_fermi_level_per_eV_per_atom": 0.71, "unenhanced_sommerfeld_coefficient_mJ_per_K2_per_mol_of_atoms": 1.67, "density_g_per_cm3": 4.05, "volume_Å3_per_atom": 52.81, "magnetic_order": "ferromagnetic", "kind_of_order_is_decided_in_this_method": true, "net_moment_μB_per_formula_unit": 0.1, "dimensions_of_bonding": 3, "is_polar": true, "nearest_neighbours_Å": {"Ba–In": 3.63, "Ba–Sr": 3.89}, "neighbours": {"Ba1": "2 Sr at 3.89 and 4.83 Å, 10 Ba (2 at 3.89 and 8 at 4.36 to 4.76 Å) and 4 In at 4.79 Å", "Ba2": "2 In at 3.63 Å, 4 Ba (2 at 3.89 and 2 at 4.62 Å) and 2 Sr at 4.19 Å", "Ba3": "3 In (2 at 3.88 and 1 at 3.94 Å), 10 Ba (3 at 4.00 to 4.05 and 7 at 4.61 to 4.95 Å) and 1 Sr at 4.04 Å", "Ba4": "3 In (1 at 3.67 and 2 at 3.80 Å) and 8 Ba at 4.00 to 4.81 Å", "Ba5": "1 In at 3.63 Å, 10 Ba at 4.15 to 4.72 Å and 2 Sr at 4.16 Å", "Sr": "10 Ba (9 at 3.89 to 4.19 and 1 at 4.83 Å)", "In": "8 Ba at 3.63 to 3.94 Å"}, "lowest_mixture_of_other_formulas": [{"formula": "Ba28In11", "space_group": "Imm2", "share_of_atoms": 0.645, "formation_energy_eV_per_atom": -0.395, "structure_is_by_analogy": true}, {"formula": "Ba13Sr2", "space_group": "P-1", "share_of_atoms": 0.302, "formation_energy_eV_per_atom": -0.022, "structure_is_from": "Alexandria"}, {"formula": "BaSr17", "space_group": "C2/m", "share_of_atoms": 0.054, "formation_energy_eV_per_atom": -0.006, "structure_is_by_analogy": true}], "energy_above_that_mixture_meV_per_atom": 84}, "notes_on_the_results": {"notes": ["DFT often gives a metal weak moments that the real one lacks, so this one's may not be real."]}, "run_times": {"relaxation_and_ground_state": ["The learned potential PET-MAD, first guess at the structure, which DFT may not use (11 atoms): 12 s on 4 vCPUs (Intel Xeon).", "r²SCAN single point, 4 runs (11 atoms): from 22 s (64 k-points, light settings) to 67 s (64 k-points, spin-polarised, light settings) on 4 vCPUs (AMD EPYC), summing to 3.5 min.", "r²SCAN single point, 17 runs (spin-polarised, light settings): from 22 s (11 atoms, 72 k-points) to 2.5 min (22 atoms, 36 k-points) on 16 vCPUs, summing to 16 min.", "r²SCAN relaxation, 4 runs (11 atoms, spin-polarised): from 55 s (200 k-points, 2 steps) to 90 s (72 k-points, 8 steps) on 16 vCPUs (AMD EPYC), summing to 4.8 min.", "r²SCAN single point with band energies, 3 runs (11 atoms, 200 k-points, spin-polarised): from 52 s (bands at 25 k-points) to 83 s (bands at 77 k-points) on 16 vCPUs (AMD EPYC), summing to 3.2 min.", "Together these used 6.8 vCPU-hours."]}}